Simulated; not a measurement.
{"formula": "PbH2", "space_group": "P4/nmm", "property": "band gap", "method": {"name": "HSE06, without phonons or spin–orbit coupling, but for the values that name the coupling", "program": "dft", "known_error": "In our tests HSE06 closed several narrow gaps, of up to 0.3 eV, and an optical one of 0.75 eV. A zero can also be false where the real crystal has a lower symmetry."}, "structure": {"origin_choice": 2, "cell": {"a": 3.363, "c": 10.62}, "sites": [["Pb", "2c", 0.25, 0.25, 0.1117], ["H", "2c", 0.25, 0.25, 0.5571], ["H", "2c", 0.25, 0.25, 0.6273]], "relaxed_in": "r²SCAN+rVV10", "starting_structure": "a calculated one from the Alexandria database"}, "values": {"band_gap_eV": 0.0, "band_gap_with_spin_orbit_eV": 0.0}, "ground_state": {"method": "r²SCAN+rVV10", "program": "dft", "energy_above_hull_meV_per_atom": 68, "band_gap_eV": 0.0, "band_gap_with_spin_orbit_eV": 0.0, "magnetic_order": "none"}, "notes_on_the_results": {"notes": ["When HSE06 is made self-consistent with spin–orbit coupling, there is still no gap.", "The remaining notes are on the crystal's structure and ground state.", "Spin–orbit coupling takes the ground state's density of states at the Fermi level from 0.10 to 0.12 per eV per atom."]}, "run_times": {"this_property": ["HSE06 single point with band energies (6 atoms, 128 k-points, bands at 4 k-points): 11 s on 16 vCPUs (Intel Xeon).", "r²SCAN+SOC single point with band energies (6 atoms, 256 k-points, with a search for the band edges over many further k-points): 6 s on 16 vCPUs (Intel Xeon).", "HSE06+SOC single point with band energies (6 atoms, 128 k-points, bands at 2 k-points): 62 s on 16 vCPUs (Intel Xeon).", "r²SCAN single point, 2 runs (6 atoms): 5 s (100 k-points) and 10 s (726 k-points) on 4 vCPUs (Intel Xeon).", "r²SCAN single point with band energies (6 atoms, 384 k-points, bands at 196 k-points): 11 s on 4 vCPUs (Intel Xeon).", "Together these used 23 vCPU-minutes."]}}